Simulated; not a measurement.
{"material": "amorphous Be₀.₉Ti₀.₁O₁.₁ on 4H-SiC", "family": "amorphous insulators on GaN and silicon carbide", "design": {"channel": "4H-SiC", "host": "Be", "guest": "Ti", "share": 0.1, "nitrogen": 0}, "what": "one periodic stack of amorphous Be₀.₉Ti₀.₁O₁.₁ and 4H-SiC(0001), with two interfaces", "formula": "Be57Ti6C120H24O81Si120", "method": "Quenched from the melt with the learned potential PET-MAD, and partly relaxed in r²SCAN with the channel's inner planes held. The barriers use this stack's line-up, HSE06 edges for the channel, and dielectric-dependent PBE0 edges for the vibrating glass. The channel is two mirrored halves, whose backs are capped with hydrogen and face each other across a gap.", "check_against_measurements": {"summary": "Barriers for holes were compared with 18 photoemission values from three groups, mostly of simple oxides on GaN. A change of insulator within one group's values was 0.63 eV off, against 1.03 eV for predicting no change, but among the metal oxides alone it was hardly better than predicting no change. Barriers for electrons failed the same check (1.6 eV off, no better than no change), and oxynitrides, the interface's own dipole and the other properties are unchecked.", "properties": {"barrier for holes": {"bar": "missed, with an error in a change of 0.63 eV, where 0.5 was allowed and predicting no change gives 1.03", "least_change_taken_as_resolved": "0.65 eV"}}, "failed": {"barrier for electrons": "an error in a change of 1.63 eV, against a bar of 0.50 and 1.60 for predicting no change"}}, "known_limit": "Against 12 measured cases on GaN and SiC, ten of this method's conduction edges were within about 0.8 eV, as often high as low. MgO's was about 3 eV too low, and that of an oxide of Al and Ti 1.5 eV too high. So a change in the barrier for electrons between insulators was no better than predicting none.", "caveats": ["By our own rule, a cell is partly crystallised if its cations' strongest Bragg peak is over half a perfect crystal's. Glassy ones have 0.15 to 0.4 of it, and some lie between.", "The hybrid's gaps of these glasses can miss those of real films by about 2 eV either way. Silica's is 9.9 eV against a measured 8.9 (Afanas'ev and Stesmans, 2000), and MgO's barriers on GaN are 2.3 eV for holes and 0.1 for electrons, against a measured 1.2 and 2.8 (Supardan and colleagues, 2019)."], "quench_ps": 14.7, "partly_crystallised": false, "strongest_bragg_peak_of_the_cations": 0.159, "barriers_ev": {"electrons": 0.756, "holes": 2.789}, "r2scan_gap_at_one_k_point_ev": 1.571, "largest_force_left_ev_angstrom": 0.123, "structure_from_learned_potential": {"lattice_angstrom": [[9.228, 5.328, 0.0], [-9.228, 5.328, 0.0], [0.0, 0.0, 43.337]], "sites_fractional": [["Si", 0.9952, 0.5005, 0.6304], ["Si", 0.1705, 0.8312, 0.6329], ["Si", 0.0017, 0.001, 0.6323], ["Si", 0.1667, 0.3323, 0.6322], ["Si", 0.3229, 0.658, 0.6304], ["Si", 0.3333, 0.1711, 0.6309], ["Si", 0.4961, 0.501, 0.632], ["Si", 0.6556, 0.8262, 0.6342], ["Si", 0.4984, 0.9983, 0.6307], ["Si", 0.6667, 0.3348, 0.6327], ["Si", 0.8312, 0.6632, 0.632], ["Si", 0.8283, 0.1656, 0.6353], ["C", 0.163, 0.6652, 0.6161], ["C", 0.3323, 0.0015, 0.6182], ["C", 0.1651, 0.167, 0.6166], ["C", 0.3299, 0.4968, 0.6164], ["C", 0.4938, 0.8284, 0.6176], ["C", 0.5004, 0.3359, 0.618], ["C", 0.6648, 0.667, 0.6186], ["C", 0.8278, 0.9961, 0.6207], ["C", 0.665, 0.1658, 0.6183], ["C", 0.8301, 0.4987, 0.616], ["C", 0.0012, 0.8324, 0.6193], ["C", 0.9972, 0.3308, 0.6194], ["Si", 0.1659, 0.6666, 0.5735], ["Si", 0.3329, 0.0001, 0.5742], ["Si", 0.1664, 0.167, 0.5738], ["Si", 0.3325, 0.4991, 0.5736], ["Si", 0.4992, 0.8322, 0.5741], ["Si", 0.5004, 0.3342, 0.5743], ["Si", 0.6663, 0.6669, 0.5746], ["Si", 0.8318, 0.9993, 0.5754], ["Si", 0.667, 0.1669, 0.5746], ["Si", 0.8326, 0.4997, 0.5736], ["Si", 0.0005, 0.833, 0.5748], ["Si", 0.9992, 0.3323, 0.5748], ["C", 0.1667, 0.5, 0.5599], ["C", 0.3333, 0.8333, 0.5599], ["C", 0.1667, 1.0, 0.5599], ["C", 0.3333, 0.3333, 0.5599], ["C", 0.5, 0.6667, 0.5599], ["C", 0.5, 0.1667, 0.5599], ["C", 0.6667, 0.5, 0.5599], ["C", 0.8333, 0.8333, 0.5599], ["C", 0.6667, 1.0, 0.5599], ["C", 0.8333, 0.3333, 0.5599], ["C", 0.0, 0.6667, 0.5599], ["C", 0.0, 0.1667, 0.5599], ["Si", 0.1667, 0.5, 0.5162], ["Si", 0.3333, 0.8333, 0.5162], ["Si", 0.1667, 1.0, 0.5162], ["Si", 0.3333, 0.3333, 0.5162], ["Si", 0.5, 0.6667, 0.5162], ["Si", 0.5, 0.1667, 0.5162], ["Si", 0.6667, 0.5, 0.5162], ["Si", 0.8333, 0.8333, 0.5162], ["Si", 0.6667, 1.0, 0.5162], ["Si", 0.8333, 0.3333, 0.5162], ["Si", 0.0, 0.6667, 0.5162], ["Si", 0.0, 0.1667, 0.5162], ["C", 0.1667, 0.6667, 0.5016], ["C", 0.3333, 0.0, 0.5016], ["C", 0.1667, 0.1667, 0.5016], ["C", 0.3333, 0.5, 0.5016], ["C", 0.5, 0.8333, 0.5016], ["C", 0.5, 0.3333, 0.5016], ["C", 0.6667, 0.6667, 0.5016], ["C", 0.8333, 0.0, 0.5016], ["C", 0.6667, 0.1667, 0.5016], ["C", 0.8333, 0.5, 0.5016], ["C", 0.0, 0.8333, 0.5016], ["C", 0.0, 0.3333, 0.5016], ["Si", 0.1667, 0.6667, 0.458], ["Si", 0.3333, 0.0, 0.458], ["Si", 0.1667, 0.1667, 0.458], ["Si", 0.3333, 0.5, 0.458], ["Si", 0.5, 0.8333, 0.458], ["Si", 0.5, 0.3333, 0.458], ["Si", 0.6667, 0.6667, 0.458], ["Si", 0.8333, 0.0, 0.458], ["Si", 0.6667, 0.1667, 0.458], ["Si", 0.8333, 0.5, 0.458], ["Si", 0.0, 0.8333, 0.458], ["Si", 0.0, 0.3333, 0.458], ["C", 1.0, 0.5, 0.4437], ["C", 0.1667, 0.8333, 0.4437], ["C", 0.0, 0.0, 0.4437], ["C", 0.1667, 0.3333, 0.4437], ["C", 0.3333, 0.6667, 0.4437], ["C", 0.3333, 0.1667, 0.4437], ["C", 0.5, 0.5, 0.4437], ["C", 0.6667, 0.8333, 0.4437], ["C", 0.5, 1.0, 0.4437], ["C", 0.6667, 0.3333, 0.4437], ["C", 0.8333, 0.6667, 0.4437], ["C", 0.8333, 0.1667, 0.4437], ["Si", 1.0, 0.5, 0.4], ["Si", 0.1667, 0.8333, 0.4], ["Si", 0.0, 0.0, 0.4], ["Si", 0.1667, 0.3333, 0.4], ["Si", 0.3333, 0.6667, 0.4], ["Si", 0.3333, 0.1667, 0.4], ["Si", 0.5, 0.5, 0.4], ["Si", 0.6667, 0.8333, 0.4], ["Si", 0.5, 1.0, 0.4], ["Si", 0.6667, 0.3333, 0.4], ["Si", 0.8333, 0.6667, 0.4], ["Si", 0.8333, 0.1667, 0.4], ["C", 0.1667, 0.6667, 0.3854], ["C", 0.3333, 0.0, 0.3854], ["C", 0.1667, 0.1667, 0.3854], ["C", 0.3333, 0.5, 0.3854], ["C", 0.5, 0.8333, 0.3854], ["C", 0.5, 0.3333, 0.3854], ["C", 0.6667, 0.6667, 0.3854], ["C", 0.8333, 0.0, 0.3854], ["C", 0.6667, 0.1667, 0.3854], ["C", 0.8333, 0.5, 0.3854], ["C", 0.0, 0.8333, 0.3854], ["C", 0.0, 0.3333, 0.3854], ["H", 0.1667, 0.6667, 0.3607], ["H", 0.3333, 0.0, 0.3607], ["H", 0.1667, 0.1667, 0.3607], ["H", 0.3333, 0.5, 0.3607], ["H", 0.5, 0.8333, 0.3607], ["H", 0.5, 0.3333, 0.3607], ["H", 0.6667, 0.6667, 0.3607], ["H", 0.8333, 0.0, 0.3607], ["H", 0.6667, 0.1667, 0.3607], ["H", 0.8333, 0.5, 0.3607], ["H", 0.0, 0.8333, 0.3607], ["H", 0.0, 0.3333, 0.3607], ["Si", 0.0015, 0.5063, 0.0005], ["Si", 0.1696, 0.8451, 0.9998], ["Si", 0.9965, 0.0009, 0.0009], ["Si", 0.1619, 0.3381, 0.9995], ["Si", 0.3291, 0.675, 0.9991], ["Si", 0.3295, 0.1693, 0.9985], ["Si", 0.4956, 0.5058, 0.9992], ["Si", 0.6694, 0.8329, 0.0008], ["Si", 0.5079, 0.0098, 0.9988], ["Si", 0.6699, 0.339, 0.0003], ["Si", 0.8389, 0.67, 0.0003], ["Si", 0.8339, 0.1734, 0.0014], ["C", 0.1649, 0.6744, 0.0146], ["C", 0.3388, 0.0075, 0.0139], ["C", 0.164, 0.1703, 0.0138], ["C", 0.3293, 0.5046, 0.014], ["C", 0.5023, 0.8375, 0.0132], ["C", 0.4974, 0.337, 0.0125], ["C", 0.6679, 0.666, 0.0147], ["C", 0.8319, 0.0036, 0.0145], ["C", 0.669, 0.1726, 0.0157], ["C", 0.836, 0.5047, 0.0151], ["C", 0.0011, 0.838, 0.0156], ["C", 0.9995, 0.3388, 0.0151], ["Si", 0.1662, 0.6682, 0.058], ["Si", 0.3346, 0.0015, 0.0576], ["Si", 0.1664, 0.1674, 0.0577], ["Si", 0.3325, 0.5008, 0.0577], ["Si", 0.5002, 0.8339, 0.0575], ["Si", 0.4991, 0.3337, 0.0572], ["Si", 0.6668, 0.666, 0.0581], ["Si", 0.8329, 0.0004, 0.0582], ["Si", 0.6668, 0.1675, 0.0585], ["Si", 0.8341, 0.501, 0.0583], ["Si", 0.0003, 0.8338, 0.0584], ["Si", 0.0001, 0.3345, 0.0584], ["C", 0.1667, 0.5, 0.0725], ["C", 0.3333, 0.8333, 0.0725], ["C", 0.1667, 1.0, 0.0725], ["C", 0.3333, 0.3333, 0.0725], ["C", 0.5, 0.6667, 0.0725], ["C", 0.5, 0.1667, 0.0725], ["C", 0.6667, 0.5, 0.0725], ["C", 0.8333, 0.8333, 0.0725], ["C", 0.6667, 1.0, 0.0725], ["C", 0.8333, 0.3333, 0.0725], ["C", 0.0, 0.6667, 0.0725], ["C", 0.0, 0.1667, 0.0725], ["Si", 0.1667, 0.5, 0.1162], ["Si", 0.3333, 0.8333, 0.1162], ["Si", 0.1667, 1.0, 0.1162], ["Si", 0.3333, 0.3333, 0.1162], ["Si", 0.5, 0.6667, 0.1162], ["Si", 0.5, 0.1667, 0.1162], ["Si", 0.6667, 0.5, 0.1162], ["Si", 0.8333, 0.8333, 0.1162], ["Si", 0.6667, 1.0, 0.1162], ["Si", 0.8333, 0.3333, 0.1162], ["Si", 0.0, 0.6667, 0.1162], ["Si", 0.0, 0.1667, 0.1162], ["C", 0.1667, 0.6667, 0.1308], ["C", 0.3333, 0.0, 0.1308], ["C", 0.1667, 0.1667, 0.1308], ["C", 0.3333, 0.5, 0.1308], ["C", 0.5, 0.8333, 0.1308], ["C", 0.5, 0.3333, 0.1308], ["C", 0.6667, 0.6667, 0.1308], ["C", 0.8333, 0.0, 0.1308], ["C", 0.6667, 0.1667, 0.1308], ["C", 0.8333, 0.5, 0.1308], ["C", 0.0, 0.8333, 0.1308], ["C", 0.0, 0.3333, 0.1308], ["Si", 0.1667, 0.6667, 0.1743], ["Si", 0.3333, 0.0, 0.1743], ["Si", 0.1667, 0.1667, 0.1743], ["Si", 0.3333, 0.5, 0.1743], ["Si", 0.5, 0.8333, 0.1743], ["Si", 0.5, 0.3333, 0.1743], ["Si", 0.6667, 0.6667, 0.1743], ["Si", 0.8333, 0.0, 0.1743], ["Si", 0.6667, 0.1667, 0.1743], ["Si", 0.8333, 0.5, 0.1743], ["Si", 0.0, 0.8333, 0.1743], ["Si", 0.0, 0.3333, 0.1743], ["C", 1.0, 0.5, 0.1887], ["C", 0.1667, 0.8333, 0.1887], ["C", 0.0, 0.0, 0.1887], ["C", 0.1667, 0.3333, 0.1887], ["C", 0.3333, 0.6667, 0.1887], ["C", 0.3333, 0.1667, 0.1887], ["C", 0.5, 0.5, 0.1887], ["C", 0.6667, 0.8333, 0.1887], ["C", 0.5, 1.0, 0.1887], ["C", 0.6667, 0.3333, 0.1887], ["C", 0.8333, 0.6667, 0.1887], ["C", 0.8333, 0.1667, 0.1887], ["Si", 1.0, 0.5, 0.2324], ["Si", 0.1667, 0.8333, 0.2324], ["Si", 0.0, 0.0, 0.2324], ["Si", 0.1667, 0.3333, 0.2324], ["Si", 0.3333, 0.6667, 0.2324], ["Si", 0.3333, 0.1667, 0.2324], ["Si", 0.5, 0.5, 0.2324], ["Si", 0.6667, 0.8333, 0.2324], ["Si", 0.5, 1.0, 0.2324], ["Si", 0.6667, 0.3333, 0.2324], ["Si", 0.8333, 0.6667, 0.2324], ["Si", 0.8333, 0.1667, 0.2324], ["C", 0.1667, 0.6667, 0.247], ["C", 0.3333, 0.0, 0.247], ["C", 0.1667, 0.1667, 0.247], ["C", 0.3333, 0.5, 0.247], ["C", 0.5, 0.8333, 0.247], ["C", 0.5, 0.3333, 0.247], ["C", 0.6667, 0.6667, 0.247], ["C", 0.8333, 0.0, 0.247], ["C", 0.6667, 0.1667, 0.247], ["C", 0.8333, 0.5, 0.247], ["C", 0.0, 0.8333, 0.247], ["C", 0.0, 0.3333, 0.247], ["H", 0.1667, 0.6667, 0.2716], ["H", 0.3333, 0.0, 0.2716], ["H", 0.1667, 0.1667, 0.2716], ["H", 0.3333, 0.5, 0.2716], ["H", 0.5, 0.8333, 0.2716], ["H", 0.5, 0.3333, 0.2716], ["H", 0.6667, 0.6667, 0.2716], ["H", 0.8333, 0.0, 0.2716], ["H", 0.6667, 0.1667, 0.2716], ["H", 0.8333, 0.5, 0.2716], ["H", 0.0, 0.8333, 0.2716], ["H", 0.0, 0.3333, 0.2716], ["O", 0.9569, 0.7921, 0.815], ["O", 0.9863, 0.3347, 0.727], ["O", 0.4305, 0.8475, 0.7154], ["O", 0.1732, 0.8786, 0.963], ["O", 0.6386, 0.2078, 0.8131], ["Be", 0.3826, 0.6651, 0.9037], ["Ti", 0.978, 0.5227, 0.7413], ["Ti", 0.0348, 0.3199, 0.7709], ["O", 0.6812, 0.7998, 0.862], ["O", 0.4409, 0.0191, 0.7695], ["O", 0.3066, 0.3224, 0.9161], ["Be", 0.1768, 0.6163, 0.9402], ["Be", 0.5595, 0.739, 0.7961], ["O", 0.542, 0.0356, 0.962], ["O", 0.7561, 0.3239, 0.8702], ["Be", 0.5426, 0.1703, 0.7829], ["O", 0.1366, 0.5375, 0.7725], ["Be", 0.0608, 0.7783, 0.7928], ["Be", 0.531, 0.3751, 0.7497], ["Be", 0.1713, 0.0031, 0.8755], ["O", 0.1971, 0.862, 0.8648], ["O", 0.1228, 0.9647, 0.9134], ["O", 0.9918, 0.5212, 0.6678], ["O", 0.8596, 0.0006, 0.7124], ["O", 0.6981, 0.7896, 0.77], ["Be", 0.6919, 0.1074, 0.9453], ["Be", 0.9775, 0.3282, 0.9467], ["Be", 0.7159, 0.9267, 0.8401], ["Be", 0.1061, 0.4264, 0.8939], ["Be", 0.8974, 0.4266, 0.8921], ["O", 0.1532, 0.1231, 0.7176], ["O", 0.3286, 0.1874, 0.6685], ["Be", 0.2205, 0.0255, 0.7293], ["Be", 0.8303, 0.6798, 0.705], ["O", 0.3623, 0.9445, 0.9123], ["O", 0.4792, 0.5226, 0.9618], ["Be", 0.7483, 0.3635, 0.7898], ["O", 0.0646, 0.5384, 0.8729], ["O", 0.6867, 0.8133, 0.9632], ["Be", 0.6472, 0.6529, 0.7501], ["Be", 0.2959, 0.9366, 0.8345], ["Be", 0.5966, 0.056, 0.8309], ["O", 0.2885, 0.6242, 0.668], ["O", 0.1577, 0.6362, 0.7178], ["O", 0.2322, 0.3616, 0.7588], ["O", 0.6596, 0.1052, 0.9114], ["O", 0.2198, 0.8074, 0.8034], ["O", 0.6778, 0.6526, 0.7166], ["Be", 0.1439, 0.6441, 0.6819], ["O", 0.6133, 0.8039, 0.6726], ["Be", 0.3211, 0.6791, 0.7194], ["O", 0.987, 0.9794, 0.963], ["Be", 0.3474, 0.9222, 0.6905], ["Be", 0.3405, 0.1916, 0.8329], ["Be", 0.0294, 0.8107, 0.7447], ["O", 0.2372, 0.5294, 0.9178], ["O", 0.4764, 0.5164, 0.6693], ["Be", 0.3776, 0.5209, 0.7531], ["O", 0.2979, 0.1567, 0.9608], ["O", 0.4927, 0.9804, 0.6685], ["Be", 0.074, 0.7017, 0.8812], ["O", 0.2388, 0.5503, 0.8297], ["Be", 0.1411, 0.0071, 0.9491], ["Be", 0.9688, 0.9067, 0.8968], ["Be", 0.5003, 0.0829, 0.9214], ["O", 0.1994, 0.8155, 0.6703], ["O", 0.2807, 0.1702, 0.8656], ["Be", 0.6162, 0.6433, 0.8507], ["Be", 0.7317, 0.1698, 0.8809], ["Be", 0.1764, 0.1749, 0.6812], ["O", 0.8601, 0.6827, 0.962], ["Ti", 0.7541, 0.9751, 0.776], ["O", 0.6458, 0.526, 0.8676], ["O", 0.418, 0.6737, 0.7738], ["O", 0.6148, 0.3182, 0.7665], ["Be", 0.9859, 0.9749, 0.7045], ["Be", 0.2504, 0.2793, 0.883], ["Be", 0.3818, 0.2465, 0.9305], ["Be", 0.4054, 0.1963, 0.6998], ["O", 0.6095, 0.9104, 0.8087], ["O", 0.9193, 0.6681, 0.8689], ["Be", 0.6805, 0.7886, 0.8973], ["O", 0.5228, 0.5054, 0.7655], ["O", 0.5531, 0.621, 0.8186], ["Be", 0.2573, 0.266, 0.7357], ["Be", 0.2219, 0.6175, 0.8603], ["Ti", 0.6464, 0.3701, 0.8438], ["Be", 0.828, 0.4902, 0.6807], ["O", 0.6914, 0.3502, 0.9641], ["O", 0.8486, 0.5302, 0.7161], ["O", 0.3864, 0.5739, 0.7167], ["O", 0.2935, 0.0592, 0.8132], ["Be", 0.2889, 0.975, 0.7833], ["Be", 0.1349, 0.3861, 0.8384], ["Be", 0.3208, 0.4951, 0.6829], ["Be", 0.7857, 0.5817, 0.8883], ["O", 0.1389, 0.3428, 0.9616], ["Be", 0.9541, 0.9189, 0.8321], ["O", 0.866, 0.9917, 0.8181], ["Be", 0.2058, 0.8678, 0.9263], ["O", 0.8174, 0.1677, 0.673], ["O", 0.8409, 0.1866, 0.963], ["Be", 0.8874, 0.6525, 0.8341], ["O", 0.823, 0.8184, 0.9133], ["O", 0.6702, 0.0447, 0.7437], ["O", 0.8255, 0.6425, 0.6689], ["O", 0.0174, 0.283, 0.8163], ["O", 0.6845, 0.3515, 0.6696], ["O", 0.8819, 0.3739, 0.7733], ["O", 0.5155, 0.2433, 0.919], ["O", 0.3526, 0.0409, 0.7115], ["Be", 0.3626, 0.8905, 0.8784], ["Be", 0.5619, 0.6423, 0.6941], ["Be", 0.8986, 0.1428, 0.8315], ["O", 0.0951, 0.6956, 0.9203], ["O", 0.1593, 0.3457, 0.8703], ["O", 0.4532, 0.9863, 0.8484], ["Ti", 0.8375, 0.1477, 0.7154], ["O", 0.1616, 0.9411, 0.7595], ["O", 0.0076, 0.5068, 0.9615], ["O", 0.9313, 0.1251, 0.765], ["Be", 0.2673, 0.4153, 0.9364], ["O", 0.3511, 0.7337, 0.8766], ["Be", 0.5126, 0.4799, 0.8025], ["O", 0.9688, 0.8273, 0.7152], ["Be", 0.9376, 0.6032, 0.9401], ["O", 0.534, 0.701, 0.9136], ["Be", 0.4983, 0.9762, 0.7416], ["Be", 0.5545, 0.6752, 0.947], ["O", 0.1901, 0.3325, 0.6706], ["O", 0.9856, 0.6757, 0.7647], ["Be", 0.8429, 0.8266, 0.9492], ["O", 0.8117, 0.4965, 0.9152], ["O", 0.4728, 0.3424, 0.8222], ["O", 0.9573, 0.3402, 0.9114], ["Ti", 0.2674, 0.6632, 0.7961], ["Be", 0.534, 0.8795, 0.6865], ["O", 0.4129, 0.301, 0.7255], ["O", 0.0099, 0.9678, 0.8645], ["O", 0.782, 0.4953, 0.8174], ["O", 0.7526, 0.0899, 0.8516], ["O", 0.0358, 0.0289, 0.669], ["Be", 0.6656, 0.3608, 0.9307], ["O", 0.3127, 0.6874, 0.9625]]}, "structure_after_r2scan": {"lattice_angstrom": [[9.228, 5.328, 0.0], [-9.228, 5.328, 0.0], [0.0, 0.0, 43.337]], "sites_fractional": [["Si", 0.9962, 0.4988, 0.6303], ["Si", 0.1712, 0.8293, 0.6328], ["Si", 0.0034, 0.9996, 0.6324], ["Si", 0.1682, 0.3308, 0.6324], ["Si", 0.3244, 0.6565, 0.6307], ["Si", 0.3346, 0.1689, 0.6311], ["Si", 0.497, 0.4993, 0.6318], ["Si", 0.6588, 0.8263, 0.6331], ["Si", 0.4995, 0.9959, 0.631], ["Si", 0.6673, 0.3327, 0.6328], ["Si", 0.8323, 0.6617, 0.632], ["Si", 0.8297, 0.1642, 0.6351], ["C", 0.1642, 0.6636, 0.6162], ["C", 0.3337, 0.9998, 0.6183], ["C", 0.1664, 0.1655, 0.6168], ["C", 0.331, 0.4956, 0.6165], ["C", 0.4952, 0.827, 0.6175], ["C", 0.5011, 0.3342, 0.618], ["C", 0.6661, 0.6655, 0.6183], ["C", 0.8304, 0.9959, 0.6205], ["C", 0.6657, 0.164, 0.6184], ["C", 0.8309, 0.4972, 0.6161], ["C", 0.0017, 0.8308, 0.6194], ["C", 0.9985, 0.3297, 0.6196], ["Si", 0.1661, 0.6663, 0.5735], ["Si", 0.3331, 0.9999, 0.5743], ["Si", 0.1667, 0.1669, 0.5739], ["Si", 0.3326, 0.4989, 0.5737], ["Si", 0.4991, 0.8318, 0.574], ["Si", 0.5005, 0.3339, 0.5743], ["Si", 0.6666, 0.6666, 0.5744], ["Si", 0.8324, 0.9992, 0.5753], ["Si", 0.6669, 0.1665, 0.5746], ["Si", 0.8326, 0.4994, 0.5737], ["Si", 0.0006, 0.8327, 0.5748], ["Si", 0.9995, 0.3322, 0.5749], ["C", 0.1667, 0.5, 0.5599], ["C", 0.3333, 0.8333, 0.5599], ["C", 0.1667, 1.0, 0.5599], ["C", 0.3333, 0.3333, 0.5599], ["C", 0.5, 0.6667, 0.5599], ["C", 0.5, 0.1667, 0.5599], ["C", 0.6667, 0.5, 0.5599], ["C", 0.8333, 0.8333, 0.5599], ["C", 0.6667, 1.0, 0.5599], ["C", 0.8333, 0.3333, 0.5599], ["C", 0.0, 0.6667, 0.5599], ["C", 0.0, 0.1667, 0.5599], ["Si", 0.1667, 0.5, 0.5162], ["Si", 0.3333, 0.8333, 0.5162], ["Si", 0.1667, 1.0, 0.5162], ["Si", 0.3333, 0.3333, 0.5162], ["Si", 0.5, 0.6667, 0.5162], ["Si", 0.5, 0.1667, 0.5162], ["Si", 0.6667, 0.5, 0.5162], ["Si", 0.8333, 0.8333, 0.5162], ["Si", 0.6667, 1.0, 0.5162], ["Si", 0.8333, 0.3333, 0.5162], ["Si", 0.0, 0.6667, 0.5162], ["Si", 0.0, 0.1667, 0.5162], ["C", 0.1667, 0.6667, 0.5016], ["C", 0.3333, 0.0, 0.5016], ["C", 0.1667, 0.1667, 0.5016], ["C", 0.3333, 0.5, 0.5016], ["C", 0.5, 0.8333, 0.5016], ["C", 0.5, 0.3333, 0.5016], ["C", 0.6667, 0.6667, 0.5016], ["C", 0.8333, 0.0, 0.5016], ["C", 0.6667, 0.1667, 0.5016], ["C", 0.8333, 0.5, 0.5016], ["C", 0.0, 0.8333, 0.5016], ["C", 0.0, 0.3333, 0.5016], ["Si", 0.1667, 0.6667, 0.458], ["Si", 0.3333, 0.0, 0.458], ["Si", 0.1667, 0.1667, 0.458], ["Si", 0.3333, 0.5, 0.458], ["Si", 0.5, 0.8333, 0.458], ["Si", 0.5, 0.3333, 0.458], ["Si", 0.6667, 0.6667, 0.458], ["Si", 0.8333, 0.0, 0.458], ["Si", 0.6667, 0.1667, 0.458], ["Si", 0.8333, 0.5, 0.458], ["Si", 0.0, 0.8333, 0.458], ["Si", 0.0, 0.3333, 0.458], ["C", 1.0, 0.5, 0.4437], ["C", 0.1667, 0.8333, 0.4437], ["C", 0.0, 0.0, 0.4437], ["C", 0.1667, 0.3333, 0.4437], ["C", 0.3333, 0.6667, 0.4437], ["C", 0.3333, 0.1667, 0.4437], ["C", 0.5, 0.5, 0.4437], ["C", 0.6667, 0.8333, 0.4437], ["C", 0.5, 1.0, 0.4437], ["C", 0.6667, 0.3333, 0.4437], ["C", 0.8333, 0.6667, 0.4437], ["C", 0.8333, 0.1667, 0.4437], ["Si", 1.0, 0.5, 0.4], ["Si", 0.1667, 0.8333, 0.4], ["Si", 0.0, 0.0, 0.4], ["Si", 0.1667, 0.3333, 0.4], ["Si", 0.3333, 0.6667, 0.4], ["Si", 0.3333, 0.1667, 0.4], ["Si", 0.5, 0.5, 0.4], ["Si", 0.6667, 0.8333, 0.4], ["Si", 0.5, 1.0, 0.4], ["Si", 0.6667, 0.3333, 0.4], ["Si", 0.8333, 0.6667, 0.4], ["Si", 0.8333, 0.1667, 0.4], ["C", 0.1667, 0.6667, 0.3854], ["C", 0.3333, 0.0, 0.3854], ["C", 0.1667, 0.1667, 0.3854], ["C", 0.3333, 0.5, 0.3854], ["C", 0.5, 0.8333, 0.3854], ["C", 0.5, 0.3333, 0.3854], ["C", 0.6667, 0.6667, 0.3854], ["C", 0.8333, 0.0, 0.3854], ["C", 0.6667, 0.1667, 0.3854], ["C", 0.8333, 0.5, 0.3854], ["C", 0.0, 0.8333, 0.3854], ["C", 0.0, 0.3333, 0.3854], ["H", 0.1667, 0.6667, 0.3607], ["H", 0.3333, 0.0, 0.3607], ["H", 0.1667, 0.1667, 0.3607], ["H", 0.3333, 0.5, 0.3607], ["H", 0.5, 0.8333, 0.3607], ["H", 0.5, 0.3333, 0.3607], ["H", 0.6667, 0.6667, 0.3607], ["H", 0.8333, 0.0, 0.3607], ["H", 0.6667, 0.1667, 0.3607], ["H", 0.8333, 0.5, 0.3607], ["H", 0.0, 0.8333, 0.3607], ["H", 0.0, 0.3333, 0.3607], ["Si", 0.0021, 0.5035, 0.0007], ["Si", 0.17, 0.8416, 0.0001], ["Si", 0.9978, 0.9986, 0.0011], ["Si", 0.1631, 0.335, 0.9999], ["Si", 0.3299, 0.6727, 0.9994], ["Si", 0.3307, 0.1664, 0.999], ["Si", 0.4946, 0.503, 0.9994], ["Si", 0.6699, 0.8308, 0.001], ["Si", 0.5085, 0.0069, 0.999], ["Si", 0.6702, 0.3372, 0.0005], ["Si", 0.8392, 0.6672, 0.0003], ["Si", 0.8345, 0.1705, 0.0017], ["C", 0.1655, 0.6718, 0.0147], ["C", 0.3394, 0.0047, 0.0139], ["C", 0.1652, 0.168, 0.0139], ["C", 0.3295, 0.5026, 0.0143], ["C", 0.5029, 0.8353, 0.0133], ["C", 0.498, 0.3353, 0.0126], ["C", 0.6679, 0.6636, 0.0145], ["C", 0.8328, 0.0013, 0.0145], ["C", 0.6693, 0.1706, 0.0156], ["C", 0.8364, 0.5023, 0.0151], ["C", 0.0013, 0.8354, 0.0156], ["C", 0.0003, 0.3361, 0.0151], ["Si", 0.1661, 0.6677, 0.058], ["Si", 0.3349, 0.001, 0.0576], ["Si", 0.1665, 0.1669, 0.0578], ["Si", 0.3323, 0.5003, 0.0578], ["Si", 0.5004, 0.8335, 0.0575], ["Si", 0.4991, 0.3334, 0.0573], ["Si", 0.6667, 0.6654, 0.058], ["Si", 0.833, 0.9999, 0.0583], ["Si", 0.6669, 0.1672, 0.0584], ["Si", 0.8343, 0.5008, 0.0583], ["Si", 0.0002, 0.8332, 0.0584], ["Si", 0.0, 0.3341, 0.0584], ["C", 0.1667, 0.5, 0.0725], ["C", 0.3333, 0.8333, 0.0725], ["C", 0.1667, 1.0, 0.0725], ["C", 0.3333, 0.3333, 0.0725], ["C", 0.5, 0.6667, 0.0725], ["C", 0.5, 0.1667, 0.0725], ["C", 0.6667, 0.5, 0.0725], ["C", 0.8333, 0.8333, 0.0725], ["C", 0.6667, 1.0, 0.0725], ["C", 0.8333, 0.3333, 0.0725], ["C", 0.0, 0.6667, 0.0725], ["C", 0.0, 0.1667, 0.0725], ["Si", 0.1667, 0.5, 0.1162], ["Si", 0.3333, 0.8333, 0.1162], ["Si", 0.1667, 1.0, 0.1162], ["Si", 0.3333, 0.3333, 0.1162], ["Si", 0.5, 0.6667, 0.1162], ["Si", 0.5, 0.1667, 0.1162], ["Si", 0.6667, 0.5, 0.1162], ["Si", 0.8333, 0.8333, 0.1162], ["Si", 0.6667, 1.0, 0.1162], ["Si", 0.8333, 0.3333, 0.1162], ["Si", 0.0, 0.6667, 0.1162], ["Si", 0.0, 0.1667, 0.1162], ["C", 0.1667, 0.6667, 0.1308], ["C", 0.3333, 0.0, 0.1308], ["C", 0.1667, 0.1667, 0.1308], ["C", 0.3333, 0.5, 0.1308], ["C", 0.5, 0.8333, 0.1308], ["C", 0.5, 0.3333, 0.1308], ["C", 0.6667, 0.6667, 0.1308], ["C", 0.8333, 0.0, 0.1308], ["C", 0.6667, 0.1667, 0.1308], ["C", 0.8333, 0.5, 0.1308], ["C", 0.0, 0.8333, 0.1308], ["C", 0.0, 0.3333, 0.1308], ["Si", 0.1667, 0.6667, 0.1743], ["Si", 0.3333, 0.0, 0.1743], ["Si", 0.1667, 0.1667, 0.1743], ["Si", 0.3333, 0.5, 0.1743], ["Si", 0.5, 0.8333, 0.1743], ["Si", 0.5, 0.3333, 0.1743], ["Si", 0.6667, 0.6667, 0.1743], ["Si", 0.8333, 0.0, 0.1743], ["Si", 0.6667, 0.1667, 0.1743], ["Si", 0.8333, 0.5, 0.1743], ["Si", 0.0, 0.8333, 0.1743], ["Si", 0.0, 0.3333, 0.1743], ["C", 1.0, 0.5, 0.1887], ["C", 0.1667, 0.8333, 0.1887], ["C", 0.0, 0.0, 0.1887], ["C", 0.1667, 0.3333, 0.1887], ["C", 0.3333, 0.6667, 0.1887], ["C", 0.3333, 0.1667, 0.1887], ["C", 0.5, 0.5, 0.1887], ["C", 0.6667, 0.8333, 0.1887], ["C", 0.5, 1.0, 0.1887], ["C", 0.6667, 0.3333, 0.1887], ["C", 0.8333, 0.6667, 0.1887], ["C", 0.8333, 0.1667, 0.1887], ["Si", 1.0, 0.5, 0.2324], ["Si", 0.1667, 0.8333, 0.2324], ["Si", 0.0, 0.0, 0.2324], ["Si", 0.1667, 0.3333, 0.2324], ["Si", 0.3333, 0.6667, 0.2324], ["Si", 0.3333, 0.1667, 0.2324], ["Si", 0.5, 0.5, 0.2324], ["Si", 0.6667, 0.8333, 0.2324], ["Si", 0.5, 1.0, 0.2324], ["Si", 0.6667, 0.3333, 0.2324], ["Si", 0.8333, 0.6667, 0.2324], ["Si", 0.8333, 0.1667, 0.2324], ["C", 0.1667, 0.6667, 0.247], ["C", 0.3333, 0.0, 0.247], ["C", 0.1667, 0.1667, 0.247], ["C", 0.3333, 0.5, 0.247], ["C", 0.5, 0.8333, 0.247], ["C", 0.5, 0.3333, 0.247], ["C", 0.6667, 0.6667, 0.247], ["C", 0.8333, 0.0, 0.247], ["C", 0.6667, 0.1667, 0.247], ["C", 0.8333, 0.5, 0.247], ["C", 0.0, 0.8333, 0.247], ["C", 0.0, 0.3333, 0.247], ["H", 0.1667, 0.6667, 0.2716], ["H", 0.3333, 0.0, 0.2716], ["H", 0.1667, 0.1667, 0.2716], ["H", 0.3333, 0.5, 0.2716], ["H", 0.5, 0.8333, 0.2716], ["H", 0.5, 0.3333, 0.2716], ["H", 0.6667, 0.6667, 0.2716], ["H", 0.8333, 0.0, 0.2716], ["H", 0.6667, 0.1667, 0.2716], ["H", 0.8333, 0.5, 0.2716], ["H", 0.0, 0.8333, 0.2716], ["H", 0.0, 0.3333, 0.2716], ["O", 0.9595, 0.7795, 0.8156], ["O", 0.985, 0.3246, 0.7273], ["O", 0.4313, 0.836, 0.7157], ["O", 0.1737, 0.8726, 0.9632], ["O", 0.6455, 0.1958, 0.8129], ["Be", 0.3864, 0.6577, 0.9037], ["Ti", 0.98, 0.513, 0.7411], ["Ti", 0.0387, 0.3098, 0.7722], ["O", 0.6869, 0.7883, 0.862], ["O", 0.4448, 0.0072, 0.7696], ["O", 0.3161, 0.3182, 0.9164], ["Be", 0.1796, 0.6091, 0.9407], ["Be", 0.5651, 0.7273, 0.7967], ["O", 0.5446, 0.0297, 0.962], ["O", 0.7581, 0.3094, 0.8708], ["Be", 0.5501, 0.1585, 0.7826], ["O", 0.1453, 0.5299, 0.7705], ["Be", 0.0617, 0.7637, 0.7936], ["Be", 0.5365, 0.3649, 0.75], ["Be", 0.1768, 0.9955, 0.8757], ["O", 0.2008, 0.8533, 0.865], ["O", 0.1288, 0.9616, 0.9136], ["O", 0.9923, 0.5197, 0.6678], ["O", 0.8667, 0.9981, 0.7127], ["O", 0.7022, 0.7784, 0.7703], ["Be", 0.6955, 0.0928, 0.9456], ["Be", 0.983, 0.3163, 0.947], ["Be", 0.7207, 0.9147, 0.8401], ["Be", 0.1132, 0.4173, 0.8948], ["Be", 0.9023, 0.4151, 0.8927], ["O", 0.1572, 0.1177, 0.7178], ["O", 0.3308, 0.1849, 0.6687], ["Be", 0.2256, 0.0204, 0.7293], ["Be", 0.8366, 0.6754, 0.7055], ["O", 0.3649, 0.9326, 0.9128], ["O", 0.4744, 0.5191, 0.9617], ["Be", 0.7536, 0.3524, 0.7906], ["O", 0.0673, 0.5281, 0.8735], ["O", 0.688, 0.811, 0.9633], ["Be", 0.647, 0.6431, 0.7498], ["Be", 0.3006, 0.9279, 0.8349], ["Be", 0.6017, 0.0452, 0.8313], ["O", 0.292, 0.6231, 0.6684], ["O", 0.1548, 0.6326, 0.7175], ["O", 0.2344, 0.3473, 0.7611], ["O", 0.6631, 0.0889, 0.9117], ["O", 0.2218, 0.7957, 0.8033], ["O", 0.6825, 0.6502, 0.7164], ["Be", 0.1446, 0.6418, 0.6817], ["O", 0.6209, 0.8021, 0.6719], ["Be", 0.3153, 0.6669, 0.7196], ["O", 0.9902, 0.9768, 0.9631], ["Be", 0.3483, 0.9173, 0.6901], ["Be", 0.3443, 0.1814, 0.8329], ["Be", 0.0363, 0.8034, 0.7448], ["O", 0.2436, 0.5232, 0.9183], ["O", 0.4818, 0.5174, 0.6694], ["Be", 0.3749, 0.5091, 0.7538], ["O", 0.3008, 0.1512, 0.9611], ["O", 0.494, 0.973, 0.6688], ["Be", 0.0766, 0.6929, 0.8819], ["O", 0.2371, 0.5394, 0.8295], ["Be", 0.1439, 0.0018, 0.9495], ["Be", 0.9753, 0.9082, 0.8974], ["Be", 0.5038, 0.0692, 0.9229], ["O", 0.2009, 0.8129, 0.6702], ["O", 0.288, 0.1624, 0.8658], ["Be", 0.6202, 0.6308, 0.8513], ["Be", 0.7352, 0.1553, 0.8815], ["Be", 0.179, 0.1726, 0.6813], ["O", 0.861, 0.6784, 0.9619], ["Ti", 0.7586, 0.9643, 0.7764], ["O", 0.6491, 0.5125, 0.8679], ["O", 0.4236, 0.6624, 0.7749], ["O", 0.6212, 0.3073, 0.7664], ["Be", 0.9923, 0.9716, 0.7048], ["Be", 0.2587, 0.2725, 0.8835], ["Be", 0.3864, 0.2367, 0.9307], ["Be", 0.4089, 0.1911, 0.6997], ["O", 0.6137, 0.8985, 0.809], ["O", 0.9221, 0.6571, 0.8692], ["Be", 0.6862, 0.7854, 0.8973], ["O", 0.5282, 0.4951, 0.7655], ["O", 0.5585, 0.6082, 0.819], ["Be", 0.261, 0.2576, 0.7368], ["Be", 0.2227, 0.6073, 0.8604], ["Ti", 0.6503, 0.357, 0.8444], ["Be", 0.8283, 0.4861, 0.6808], ["O", 0.6908, 0.3483, 0.9643], ["O", 0.85, 0.5251, 0.7163], ["O", 0.3654, 0.5526, 0.7187], ["O", 0.296, 0.0479, 0.8134], ["Be", 0.2925, 0.9647, 0.7835], ["Be", 0.1394, 0.3758, 0.839], ["Be", 0.3246, 0.4922, 0.6841], ["Be", 0.7893, 0.5688, 0.8885], ["O", 0.1435, 0.3382, 0.9618], ["Be", 0.9586, 0.9077, 0.8326], ["O", 0.8708, 0.9798, 0.8182], ["Be", 0.2088, 0.86, 0.9269], ["O", 0.8182, 0.1628, 0.6729], ["O", 0.8433, 0.1801, 0.9632], ["Be", 0.8898, 0.6397, 0.8346], ["O", 0.8294, 0.8216, 0.9136], ["O", 0.6733, 0.034, 0.7439], ["O", 0.8233, 0.6394, 0.6691], ["O", 0.0214, 0.2714, 0.8171], ["O", 0.6847, 0.3479, 0.6697], ["O", 0.8907, 0.3694, 0.7745], ["O", 0.519, 0.2305, 0.9191], ["O", 0.3561, 0.0355, 0.7111], ["Be", 0.3652, 0.8805, 0.8788], ["Be", 0.5926, 0.6498, 0.6894], ["Be", 0.905, 0.1301, 0.8324], ["O", 0.0974, 0.689, 0.9203], ["O", 0.1666, 0.3382, 0.8708], ["O", 0.458, 0.978, 0.8488], ["Ti", 0.8382, 0.1415, 0.715], ["O", 0.1686, 0.9345, 0.7592], ["O", 0.01, 0.5038, 0.9617], ["O", 0.9339, 0.1164, 0.766], ["Be", 0.2814, 0.4138, 0.9378], ["O", 0.3536, 0.7235, 0.8762], ["Be", 0.519, 0.4684, 0.8025], ["O", 0.9744, 0.8231, 0.7156], ["Be", 0.9395, 0.5953, 0.9407], ["O", 0.539, 0.6965, 0.9135], ["Be", 0.5023, 0.9618, 0.7422], ["Be", 0.5567, 0.673, 0.9472], ["O", 0.1935, 0.3301, 0.6708], ["O", 0.9899, 0.6675, 0.7647], ["Be", 0.8464, 0.8248, 0.9495], ["O", 0.8155, 0.4852, 0.9153], ["O", 0.4789, 0.3299, 0.822], ["O", 0.9632, 0.3295, 0.9118], ["Ti", 0.2706, 0.6526, 0.7959], ["Be", 0.531, 0.8676, 0.6863], ["O", 0.4161, 0.292, 0.7262], ["O", 0.0159, 0.9615, 0.8645], ["O", 0.7871, 0.4829, 0.8181], ["O", 0.7579, 0.0777, 0.852], ["O", 0.0385, 0.0259, 0.6691], ["Be", 0.6677, 0.3507, 0.9308], ["O", 0.3149, 0.6849, 0.9627]]}, "definitions": "The barrier for holes is the channel's valence edge less the insulator's, and that for electrons is the insulator's conduction edge less the channel's. By our own rule, the glass's valence edge passes over one filled level for every 20 anions, which in oxides usually puts it 0.2 to 0.7 eV under the highest, and with nitrogen can put it further. Its conduction edge passes over up to as many empty levels that are spread over fewer than ten atoms.", "run_times": ["r²SCAN and HSE06 on the channel's crystal (8 atoms): 8 s on 16 vCPUs (Intel Xeon).", "melt, quench and vibrations of the glass with PET-MAD, 6 runs (143 atoms): 4,485 to 5,767 s each on 4 vCPUs (AMD EPYC).", "r²SCAN relaxation of the glass in the DFT code, 6 runs (143 atoms): 129 to 551 s each on 16 vCPUs (AMD EPYC, Intel Xeon).", "levels of the glass in the DFT code, once with HSE06 and twice with dielectric-dependent PBE0, 6 runs (143 atoms): 207 to 788 s each on 16 vCPUs (AMD EPYC, Intel Xeon).", "melt and quench of the insulator on the channel with PET-MAD, 10 runs (312 atoms): 1,276 to 2,235 s each on 16 vCPUs (AMD EPYC, Intel Xeon).", "r²SCAN relaxation of the stack in the DFT code, 10 runs (408 atoms): 140 to 283 s each on 16 vCPUs (AMD EPYC, Intel Xeon)."]}